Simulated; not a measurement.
{"formula": "Hf4CuGe", "space_group": "I422", "property": "electric field gradients and quadrupole couplings", "method": {"name": "r²SCAN", "program": "dft", "known_error": "In our tests on 74 crystals, none a known magnet or with a U, 83 quadrupole couplings lay typically 10% from the measured ones, but small ones can be far off, and in four salts with nearly degenerate d orbitals Fe's Mössbauer splittings were mostly 1.6 to 3 times too large."}, "notes": ["The gradients are for atoms at rest. Vzz is the tensor's principal value of largest size. A coupling is the size of eQVzz/h, for the isotope's tabulated quadrupole moment Q (Stone, IAEA, INDC(NDS)-0833, 2021).", "Spin–orbit coupling is left out, which can move the gradients at and beside Hf. In our tests it moved some heavy elements' by next to nothing, and Bi's in Bi₂Se₃ by over half.", "The gradients are those of the magnetic state, whose order, uneven filling of the orbitals or slight distortion can give a site a gradient or an asymmetry that the structure's symmetry forbids. Where it makes a site's atoms differ, the largest is given. An NQR line leaves out the hyperfine field of that order, which would split it."], "caution": "Some of these results are doubtful; see the notes after them.", "structure": {"cell": {"a": 6.545, "c": 5.294}, "sites": [["Hf", "8j", 0.1567, 0.6567, 0.25], ["Cu", "2a", 0, 0, 0], ["Ge", "2b", 0, 0, 0.5]], "relaxed_in": "r²SCAN", "starting_structure": "a calculated one from the Alexandria database"}, "values": {"sites": {"Hf": {"Vzz_1e21_V_per_m2": 10.1, "asymmetry": 0.42, "isotope": "177Hf", "quadrupole_coupling_size_MHz": 824, "highest_NQR_line_MHz": 173}, "Cu": {"Vzz_1e21_V_per_m2": -0.31, "asymmetry": 0.0, "Vzz_axis": "along c (towards a neighbouring Ge)", "isotope": "63Cu", "quadrupole_coupling_size_MHz": 1.63, "highest_NQR_line_MHz": 0.817}, "Ge": {"Vzz_1e21_V_per_m2": 8.59, "asymmetry": 0.0, "isotope": "73Ge", "quadrupole_coupling_size_MHz": 40.7, "highest_NQR_line_MHz": 6.78}}}, "ground_state": {"method": "r²SCAN", "program": "dft", "energy_above_hull_meV_per_atom": 46, "magnetic_order": "ferromagnetic", "kind_of_order_is_decided_in_this_method": false}, "notes_on_the_results": {"notes": ["At Cu, a coarser mesh of k-points changes the gradient by 15%.", "By Löwdin's projections, Cu's d orbitals hold 9.60 electrons, and dxy + dx²−y² − (dxz + dyz)/2 − dz² is −0.01, with z along the axis of Vzz. These counts move charge from anions to cations, so they compare only between sites with like neighbours, and to about 0.03 electron. A positive imbalance makes Vzz more positive, but uneven p orbitals, which aren't counted, often outweigh it.", "At Hf and Ge, a coarser mesh of k-points may change the gradient by up to a quarter, or by 0.04 × 10²¹ V/m² where it is small.", "The remaining notes are on the crystal's structure and ground state.", "The magnetic order is undecided, since the lowest states are too close to rank with confidence. DFT often gives a metal weak moments that the real one lacks, so this one's may not be real."]}, "run_times": {"this_property": ["r²SCAN single point with electric field gradients, 2 runs (6 atoms, spin-polarised): 69 s (12×12×12 k-mesh) and 2.5 min (16×16×16 k-mesh) on 16 vCPUs (AMD EPYC).", "r²SCAN single point (6 atoms, 768 k-points, spin-polarised): 2.2 min on 4 vCPUs (AMD EPYC).", "Together these used 67 vCPU-minutes."]}}